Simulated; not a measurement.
{"formula": "C2H6KNO4S2", "space_group": "P2_1/c", "property": "orbital make-up of the electronic states", "method": {"name": "r²SCAN+rVV10, with Löwdin's projections of the states", "program": "our DFT code", "known_error": "In our tests on 61 crystals, our DFT code and VASP agreed within 0.05 eV on a centre and 1 point on a share nine times in ten, but another choice of orbitals often changes a share by 10 to 60% of itself, and typically moves a centre by 0.1 eV, or by 0.3 for an early metal's d and 0.7 for a metal's p."}, "notes": ["Our DFT code projects the states on free atoms' orbitals, made orthogonal by Löwdin's method, and our own script averages over energy, so counts and shares are approximate.", "A shell's centre is the mean energy of the middle 80% of its filled states, over all its element's atoms, and its marks are the means around their 10% and 90% points. Its count includes its share of the bonds, so a formally empty shell has one too.", "What a shell has below the lowest energy that is counted, as in the 2s bands of N, O and F, is left out, so its count can be short.", "Energies are from the valence-band top, and states are counted down to −12 eV, or −17 for K 3p. A shell may have gaps between its marks, so its centre is a mean and needn't be a level. Weight in a distant band can pull a mark far out, and the centre too.", "The shares of the highest filled and the lowest empty state are means over any states that are degenerate with them. Those within 0.3 eV can differ, since a flatter band nearby can outweigh that state.", "The remaining notes are on the crystal's structure and ground state.", "The gap in r²SCAN+rVV10 is typically 20 to 30% too narrow, by our tests."], "caution": "Some of these results are doubtful; see the notes after them.", "values": {"filled_shells": {"K 3p": {"electrons_per_atom": 6.0, "centre_eV": -11.01, "lower_mark_eV": -11.1, "upper_mark_eV": -10.8}, "C 2p": {"electrons_per_atom": 3.4, "centre_eV": -4.42, "lower_mark_eV": -6.6, "upper_mark_eV": -1.5}, "O 2p": {"electrons_per_atom": 4.9, "centre_eV": -2.74, "lower_mark_eV": -6.4, "upper_mark_eV": -0.8}, "N 2p": {"electrons_per_atom": 4.1, "centre_eV": -2.48, "lower_mark_eV": -9.1, "upper_mark_eV": -0.1}, "H 1s": {"electrons_per_atom": 0.6, "centre_eV": -4.96, "lower_mark_eV": -8.6, "upper_mark_eV": -2.8}, "S 3p": {"electrons_per_atom": 1.5, "centre_eV": -6.3, "lower_mark_eV": -9.5, "upper_mark_eV": -4.0}}, "shares_within_0.3_eV_of_the_valence_band_top_percent": {"N 2p": 48, "O 2p": 47, "C 2p": 2, "H 1s": 1, "S 3p": 1, "the rest": 2}, "shares_within_0.3_eV_of_the_conduction_band_bottom_percent": {"H 1s": 10, "S 3p": 9, "O 2p": 4, "C 2p": 3, "N 2p": 1, "the rest": 73}, "shares_of_the_highest_filled_state_percent": {"N 2p": 50, "O 2p": 44, "C 2p": 2, "H 1s": 1, "S 3p": 1, "the rest": 2}, "shares_of_the_lowest_empty_state_percent": {"H 1s": 9, "S 3p": 6, "O 2p": 3, "C 2p": 2, "N 2p": 1, "the rest": 80}}, "structure": {"cell": {"a": 7.516, "b": 8.372, "c": 11.824, "beta": 107.55}, "sites": [["K", "4e", 0.0675, 0.0228, 0.2893], ["C", "4e", 0.3052, 0.5835, 0.5271], ["C", "4e", 0.408, 0.1656, 0.6046], ["O", "4e", 0.008, 0.7265, 0.3982], ["O", "4e", 0.0543, 0.7041, 0.6127], ["O", "4e", 0.3109, 0.5317, 0.2471], ["O", "4e", 0.4357, 0.1111, 0.3307], ["N", "4e", 0.2353, 0.5969, 0.0269], ["H", "4e", 0.2324, 0.0302, 0.0218], ["H", "4e", 0.2794, 0.2279, 0.6006], ["H", "4e", 0.3577, 0.5964, 0.4513], ["H", "4e", 0.4176, 0.594, 0.6103], ["H", "4e", 0.4348, 0.1644, 0.5191], ["H", "4e", 0.5245, 0.2173, 0.6734], ["S", "4e", 0.1375, 0.7341, 0.518], ["S", "4e", 0.3836, 0.5323, 0.1459]], "relaxed_in": "r²SCAN+rVV10", "starting_structure": "a measured one from the Crystallography Open Database"}, "ground_state": {"method": "r²SCAN+rVV10", "program": "our DFT code", "energy_above_hull_meV_per_atom": 211, "magnetic_order": "none"}, "notes_on_the_results": {"notes": ["The highest energy at which K 3p holds most of the states is −10.92 eV, and the next band begins 0.15 eV above that.", "The rest of the states lies in shells that aren't named, such as most elements' outer s, or in no orbital, as between the atoms. At the conduction-band bottom it is so large that the named shells are a poor description. Most metals' empty p shells aren't projected on, so their neighbours' counts and shares take in part of that weight."]}, "run_times": {"this_property": ["Our DFT code, r²SCAN+rVV10 single point with density of states (64 atoms, 36 k-points, 280-point k-mesh for the density of states): 2.2 min on 16 vCPUs (AMD EPYC)."]}}